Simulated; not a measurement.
{"formula": "ScAsO4", "space_group": "I4_1/amd", "property": "point defect", "of": {"defect": "As on Sc's site"}, "method": {"name": "r²SCAN supercell at one k-point, searched from several starting structures in PBEsol, relaxed in VASP, given its energies by single points in our DFT code, corrected for its size, and set against HSE06's band edges", "program": "VASP 6.6.1 for the supercells' structures, with our DFT code for their energies, our DFT code for the band edges and the permittivity, and pydefect 0.10.1 for the correction", "known_error": "This sort of defect wasn't checked systematically, but donors' levels deeper than 0.1 eV were 0.4 eV from measured ones on average, and anion vacancies' 0.6 eV; formation energies were 0.5 eV off for Schottky and Frenkel pairs, nearly all in halides, and a like calculation of neutral oxygen vacancies was 0.8 eV off. All those tests but the oxygen vacancies' had VASP's energies for the supercells, and not our DFT code's. The cells weren't relaxed again in our DFT code, which would usually change the energies only slightly. A capture's relaxation and emission peak are more sensitive to that."}, "notes": ["Charges from +2 to 0 were calculated, in a supercell of 72 atoms whose images lie 9.5 Å apart. There, at one mean-value k-point, away from Γ, VASP relaxed twelve defect structures with PBEsol, and then, with r²SCAN, the best at each charge that the defect held. A relaxation stops, often at its first step in the second functional, once it is predicted to gain under 4 meV more in the first or 8 meV in the second, and that gain is counted. One that runs out of steps may have up to 50 meV left. The size correction (after Kumagai and Oba) uses a static permittivity of 11.9 to 14.4 by axis.", "The remaining notes are on the crystal's structure and ground state.", "The gap in r²SCAN is typically 20 to 30% too narrow, by our tests."], "caution": "Some of these results are doubtful; see the notes after them.", "structure": {"origin_choice": 2, "cell": {"a": 6.725, "c": 6.119}, "sites": [["Sc", "4a", 0, 0.75, 0.125], ["As", "4b", 0, 0.25, 0.375], ["O", "16h", 0, 0.0631, 0.1918]], "relaxed_in": "r²SCAN", "starting_structure": "a calculated one from the Materials Project"}, "values": {"host_band_gap_eV": 6.0, "stable_charges": [2, 1, 0], "further_charges_may_be_stable": true, "transition_levels": [{"charges": "+2/+1", "above_valence_band_eV": 1.37, "below_conduction_band_eV": 4.63}, {"charges": "+1/0", "above_valence_band_eV": 1.49, "below_conduction_band_eV": 4.51}], "formation_energy_with_fermi_level_at_valence_band_top_eV": {"+2": -1.31, "+1": 0.06, "0": 1.55}, "formation_energy_with_fermi_level_in_mid_gap_eV": 1.55, "growth_for_these_energies": {"favours_the_defect": "most", "chemical_potentials_from_elements_at_0_K_eV": {"As": -1.51, "Sc": -8.91}, "in_equilibrium_with": ["solid AsO₂ from the Materials Project"]}, "opposite_growth": {"chemical_potentials_from_elements_at_0_K_eV": {"As": -2.43, "Sc": -7.99}, "in_equilibrium_with": ["O₂ gas at 1000 K and 1 bar", "solid Sc₂O₃ from the Materials Project"], "adds_to_formation_energy_eV": 1.84}, "unpaired_electrons": {"+2": 0, "+1": 1, "0": 0}, "capture_of_a_carrier": {"charge_before": 1, "captures": "electron", "zero_phonon_line_eV": 4.51, "relaxation_energy_eV": null, "mean_phonon_energy_meV": null, "huang_rhys_factor": null, "classical_barrier_to_nonradiative_capture_eV": null, "emission_peak_if_radiative_eV": null, "emission_width_at_300_K_eV": null}}, "ground_state": {"method": "r²SCAN", "program": "our DFT code", "energy_above_hull_meV_per_atom": 0, "magnetic_order": "none"}, "notes_on_the_results": {"notes": ["Aligned by the mean electrostatic potential, HSE06's valence-band top lies 0.81 eV below r²SCAN's, and its conduction-band bottom 0.51 eV above r²SCAN's, whose gap is 4.69 eV with the supercell's settings. Unless it is said below, a deep level stays put while those edges move, so its depth changes by that edge's shift.", "The formation energies and levels are from single points in our DFT code with r²SCAN, at the same k-point, on the structures that VASP relaxed: the perfect cell's and the defect's at charges of +2, +1 and 0. The elements' energies are our DFT code's too, as the chemical potentials are. The structures, the spins, the orbitals that decide which states count and the relaxation that follows a capture are VASP's. So are r²SCAN's own gap and band edges above, and the energy by which the perfect crystal traps a carrier, which therefore compares only roughly with the energies here.", "At a charge of +2, it has 6 O at 1.88 to 2.00 Å, where Sc had 8 O at 2.15 to 2.31 Å (of which 2 O are now 2.57 to 2.61 Å away), and lies 0.3 Å off the site. At a charge of +1, with one unpaired electron and 46% of the atoms' spin on one As and two O, it has 6 O at 2.03 to 2.13 Å, where Sc had 8 O at 2.15 to 2.31 Å (of which 2 O are now 2.52 Å away). At a charge of 0, it has 8 O at 2.15 to 2.36 Å, where Sc had 8 O at 2.15 to 2.31 Å.", "At a charge of +1 the defect can capture an electron from the conduction-band bottom, which frees 4.51 eV. The energy that the atoms then give to phonons is too sensitive to the small forces that were left on the initial structure, so it isn't given, and nor is what follows from it. Any error in HSE06's gap passes into these energies. The electron is taken from its band's edge, though by this method it first traps itself in this crystal, by 0.73 eV, which would lower the zero-phonon line by as much.", "No run was made at a negative charge, since the search stops where PBEsol shows no level of the defect's own for more electrons, so such a state isn't ruled out.", "O₂ is taken as no richer than at 1000 K and 1 bar, and all else is at 0 K. With the Fermi level less than 0.66 eV above the valence-band top its energy is below zero, so it would form until it had pushed the Fermi level back.", "The charge +1 is stable by only 0.06 eV, which is within this method's error, so it may not be stable at all. Only the nearest neighbours are listed, so longer bonds may be left out. HSE06 often makes so wide a gap too narrow, by a few tenths of an eV or, in the widest, by over 2 eV, so levels may lie further from one edge or both than is given, and one just inside the true gap may be missed. The edges' error also passes into the formation energies of charged states, and of those with a shallow or localised carrier."]}, "run_times": {"this_property": ["Our DFT code, r²SCAN single point, 5 runs: from 9 s (12 atoms, 4×4×4 k-mesh) to 56 s (72 atoms, 1 k-point, spin-polarised, charged cell) on 4 vCPUs (Intel Xeon), summing to 2.5 min.", "Our DFT code, HSE06 single point with band energies (12 atoms, 32 k-points, bands at 1 k-point): 15 s on 16 vCPUs (AMD EPYC).", "Our DFT code, r²SCAN single point with band energies (12 atoms, 5×5×5 k-mesh, bands at 4 k-points): 7 s on 4 vCPUs (AMD EPYC).", "Our DFT code, r²SCAN DFPT Γ-point phonons, permittivity and Born charges with their ground state (12 atoms, 4×4×4 k-mesh, further k-points of its own for the field's response): 42 s on 4 vCPUs (Intel Xeon 6975P-C).", "pydefect, finite-size charge corrections, 10 runs: 2 s each on 4 vCPUs (Intel Xeon), summing to 20 s.", "Its runs, timed or not, include those on the perfect crystal, and any on an element, but not those behind its hull of competing phases."]}}